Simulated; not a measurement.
{"subject": "A step of wet etching: the Zr–N bond of Zr(OH)₃–NHZr(OH)₃, attacked in water by OH⁻, with 3 further water molecules", "context": "The cluster is a free molecule that stands for one site of the oxidised surface of a nitride of Zr, with no lattice to hold it. A metal starts with at most four neighbours here, fewer than it has in many solids, and so may react far more easily than its film. Its levels include its uptake of water, which is taken to be fast, so they aren't like for like with a nonmetal's. It can take up only the case's own few waters, which it shares with any second metal, so it may still have too few. The etchant is met in TMAH, KOH and ammonia baths. Clusters and etchants are crossed systematically, so this needn't be a workable etch, and one step's rate isn't a film's etch rate.", "cluster_smiles": "[OH][Zr]([OH])([OH])[NH:2][Zr:1]([OH])([OH])[OH]", "etchant_smiles": "[OH-:3]", "numbered_atoms": "1 is the centre, 2 leaves it, and 3 or an atom like it attacks. Protons on N, O, S and halogens are free to move, so the names are of the starting forms.", "total_charge": -1, "method": {"search": "A learned potential (OrbMol-v2), with a correction for the solvent that we fitted to DFT, searched at random for the complexes, intermediates and saddles, with protons passing directly or by way of the other molecules. It kept only paths on which the named etchant breaks the named bond, though a water may bind the centre too, and which leave the cluster's other bonds whole. So an attack by another of the molecules, on another bond or on a capping group may be faster. It also left out structures with a further bridge to a metal, which can be much lower. Most of that search ran on a quicker network that we taught to copy the potential, which then refined the lowest. A second search tried more of the waters on each metal, and other ways of sharing them and their protons, at the minima and saddles of the likelier paths, and a third did so again at those that then seemed to decide the barrier. DFT converged those that seemed clearly lower, and ωB97M-V chose among them. B3LYP-D4 binds each of a metal's ligands about 10 kJ/mol more weakly than ωB97M-V. That, and its liking for H₃O⁺, were then allowed for in choosing those forms, the paths and the side wells. All structures are closed shells, so no path by way of radicals, or of the solid's own electrons and holes, was searched.", "structures_and_vibrations": "B3LYP-D4 in PySCF, in a C-PCM continuum of water with SMD's radii (but at least 2 Å for metals), then converged the lowest candidates, followed each saddle downhill to both its ends by relaxations in short steps, and gave the vibrations, by differences of its forces. Its basis is def2-SVP on H to F, and def2-TZVP on heavier atoms without the main groups' f functions, with diffuse functions on N, chalcogens and halogens. Every structure, vibration and energy here is from DFT or beyond. ", "energies": "Final energies are single points by PySCF, in the def2-TZVPD basis with density fitting, in SMD's continuum of water at 25 °C, with SMD18's radii for Br and I and at least 2 Å for each metal. Elements past Kr have def2's scalar-relativistic core potentials, and there is no other relativity, no spin–orbit coupling and no counterpoise correction. The second continuum is C-PCM, with 1.2 times the van der Waals radii (1.32 Å for H, and at least 2.4 Å for metals) and no surface tensions. The values in a vacuum are on the same structures. There most ions with two or more negative charges don't bind their last electrons, which only the basis holds in. CCSD(T) is a composite estimate of its basis limit in a vacuum, with ωB97M-V's solvation energy added: Hartree–Fock in quadruple zeta, MP2's correlation extrapolated from triple and quadruple zeta (both by PySCF), and Psi4's DLPNO-CCSD(T) less its local MP2 in triple zeta, with its normal cut-offs, but for a tight one on pairs and looser ones on triples. The bases are jun-cc-pV(n+d)Z for H, B to F and Al to Cl, cc-pwCVnZ for the d block, and aug-cc-pwCVnZ less its highest diffuse shell for the heavier p block, with core potentials from Cu on. The d block's outer cores and the heavier p block's d shells are correlated, and other cores are frozen. On 14 small reactions of ours, the local approximation was 0.014 eV (0.6% of their mean size) from canonical CCSD(T) on average, and at most 0.04 eV (3%), and bound every complex a little too weakly.", "charges_and_bond_orders": "Charges, Wiberg's bond orders (both in intrinsic atomic orbitals) and frontier levels are ωB97M-V's in SMD. Atoms are numbered by their lines in that point's own structure, and angles are in degrees.", "free_energies": "A free energy adds to each method's energy the zero-point and thermal terms of a rigid rotor and harmonic oscillator, with Grimme's free-rotor entropy for soft modes, at 1 mol/L. Each state is the lowest arrangement that was found for it, with no symmetry number or entropy of conformers, so values are for one bond. Changes of conformer and of hydrogen bonds, the moves of protons away from an intermediate's centre or within the reactants' and products' complexes, and a metal's uptake of water are all taken to be fast.", "barriers_and_rates": "The barrier is the largest rise in free energy along the path, from the separate reactants, their complex, or any intermediate that is reached before that rise's top. B3LYP-D4, with estimated thermal terms, judges which minima off the path are so reached. But where such a minimum seemed deep enough to raise the barrier, and its way in lay within about 30 kJ/mol of that top, ωB97M-V at 25 °C settles it for all methods. Every method's barrier is along the path that is lowest by ωB97M-V, which needn't be its own lowest. Rates are Eyring's, with no tunnelling or recrossing. The continuum is that of pure water at 25 °C at every temperature, which is a rough stand-in for a hot or concentrated bath, and its own entropy is counted in the energy. Bringing molecules together costs a gas's entropy here, so a barrier from the separate reactants probably grows too fast with temperature, by roughly 15 kJ/mol in 100 K, and these rates give no reliable activation energy."}, "known_errors": "These calculations missed their check against measurements, in every method. On 31 measured rates of molecules in water, ωB97M-V's barriers are 13 kJ/mol (17%) off on average, which is over a hundredfold in rate. It orders 49 of 53 clearly different pairs of molecules' rates rightly, but its differences are about as far off as the measured ones are large. Against 19 etch rates of Si, Ge and their compounds, each taken as one site's barrier, it's 27 kJ/mol (30%) off, and orders only 16 of 21 clear pairs rightly, so it doesn't predict selectivities. Its 22 activation energies are 30 kJ/mol (51%) too low on average. No molecule tested an oxidation, fluoride's attack on Si, or any bond of Si or Ge but Si–O, and nothing tested HfO₂, ZrO₂, a low-k film or any III–V compound but AlN. For metals, ωB97M-V's barriers are 15 kJ/mol (29%) too low on average for eight exchanges on dissolved Al and Ga. Against nine etch rates of metals' oxides they are 44 (54%) too low, and order only 8 of 14 clear pairs rightly. Water's own path also runs in such a bath, so a barrier above water's doesn't mean that this etchant slows the step. In our own tests, three new searches in place of the one, with an earlier and less thorough way of following them up, moved 102 barriers by 4 kJ/mol (6%) on average, 13 of them by over 10, and by at most 26. Converging and vibrating the structures again in a triple-zeta basis on every atom moved 21 smaller cases' barriers by 1.2 kJ/mol (1.4%) on average, and by at most 4. The forces leave out the grid's response. Adding it, on a finer grid, moved 34 structures' free energies by 0.3 kJ/mol on average (0.4% of a typical barrier), and by at most 3.", "separate_reactants": {"about": "The zero of every level is the cluster alone at 1 mol/L, and the etchant together with its waters at 1 mol/L, each in the continuum. The cluster's form has NH₂(Zr)(Zr) and O(Zr) in place of the named form's NH(Zr)(Zr) and OH(Zr), since none was found that is clearly lower by ωB97M-V. Its metal has taken up no more water there, so the other levels include any that it then binds.", "cluster": {"centre": "Zr6", "centre's_charge": 1.72, "centre's_neighbours": [{"atoms": "Zr6–N5", "group": "NH₂(Zr), which leaves", "length_ang": 2.279, "bond_order": 0.47, "charge": -0.98, "hydrogen_bonds_accepted": 0}, {"atoms": "Zr6–O7", "group": "OH", "length_ang": 2.017, "bond_order": 0.82, "charge": -0.89, "hydrogen_bonds_accepted": 0, "angle_from_the_leaving_atom": 110}, {"atoms": "Zr6–O8", "group": "O", "length_ang": 1.844, "bond_order": 1.51, "charge": -0.93, "hydrogen_bonds_accepted": 1, "angle_from_the_leaving_atom": 101}, {"atoms": "Zr6–O9", "group": "OH", "length_ang": 2.02, "bond_order": 0.82, "charge": -0.89, "hydrogen_bonds_accepted": 0, "angle_from_the_leaving_atom": 112}], "highest_filled_eV": -10.32, "lowest_empty_eV": 0.493}, "etchant_with_its_waters": {"molecules": "OH⁻ + 3 H₂O", "highest_filled_eV": -9.85}}, "mechanism": "hydrolysis, in which the metal's uptake of water isn't counted as a step of its own", "lowest_path_found": [{"point": "the reactants' complex", "molecules": "Zr₂H₁₄NO₁₀⁻", "free_energy_at_25_C_kJ_per_mol": {"ωB97M-V": -188.8, "PBE0-D3(BJ)": -149.2, "r²SCAN-D4": -172.1, "LC-ωPBE-D3(BJ)": -179.6, "ωB97M-V in C-PCM": -257.0}, "energy_without_thermal_terms_by_ωB97M-V_kJ_per_mol": -257.1, "centre": "Zr6", "centre's_charge": 1.69, "centre's_neighbours": [{"atoms": "Zr6–N5", "group": "NH₂(Zr), which leaves", "length_ang": 2.308, "bond_order": 0.44, "charge": -1.0, "hydrogen_bonds_accepted": 0}, {"atoms": "Zr6–O7", "group": "OH", "length_ang": 2.038, "bond_order": 0.78, "charge": -0.9, "hydrogen_bonds_accepted": 0, "angle_from_the_leaving_atom": 86}, {"atoms": "Zr6–O8", "group": "OH", "length_ang": 2.025, "bond_order": 0.82, "charge": -0.88, "hydrogen_bonds_accepted": 0, "angle_from_the_leaving_atom": 97}, {"atoms": "Zr6–O9", "group": "OH₂", "length_ang": 2.34, "bond_order": 0.29, "charge": -0.76, "hydrogen_bonds_accepted": 0, "angle_from_the_leaving_atom": 85}, {"atoms": "Zr6–O10", "group": "OH", "length_ang": 2.054, "bond_order": 0.76, "charge": -0.91, "hydrogen_bonds_accepted": 0, "angle_from_the_leaving_atom": 164}, {"atoms": "Zr6–O12", "group": "OH", "length_ang": 2.131, "bond_order": 0.56, "charge": -0.89, "hydrogen_bonds_accepted": 1, "angle_from_the_leaving_atom": 78}], "imaginary_modes_counted_as_real_per_cm": ["31i"]}, {"point": "saddle 1", "what": "Between the two ends of its descents, Zr6–N5 breaks.", "unstable_mode_per_cm": "87i", "that_mode_mostly_changes": ["N5–Zr6"], "free_energy_at_25_C_kJ_per_mol": {"ωB97M-V": -130.9, "PBE0-D3(BJ)": -98.8, "r²SCAN-D4": -122.3, "LC-ωPBE-D3(BJ)": -118.7, "ωB97M-V in C-PCM": -190.8}, "energy_without_thermal_terms_by_ωB97M-V_kJ_per_mol": -208.1, "centre": "Zr6", "centre's_charge": 1.74, "centre's_neighbours": [{"atoms": "Zr6–N5", "group": "NH₂(Zr), which leaves", "length_ang": 3.343, "bond_order": 0.05, "charge": -1.0, "hydrogen_bonds_accepted": 1}, {"atoms": "Zr6–O7", "group": "OH", "length_ang": 2.025, "bond_order": 0.79, "charge": -0.91, "hydrogen_bonds_accepted": 0, "angle_from_the_leaving_atom": 63}, {"atoms": "Zr6–O8", "group": "OH", "length_ang": 2.018, "bond_order": 0.84, "charge": -0.88, "hydrogen_bonds_accepted": 0, "angle_from_the_leaving_atom": 173}, {"atoms": "Zr6–O9", "group": "OH", "length_ang": 2.11, "bond_order": 0.59, "charge": -0.88, "hydrogen_bonds_accepted": 1, "angle_from_the_leaving_atom": 71}, {"atoms": "Zr6–O10", "group": "OH", "length_ang": 2.049, "bond_order": 0.76, "charge": -0.91, "hydrogen_bonds_accepted": 0, "angle_from_the_leaving_atom": 84}, {"atoms": "Zr6–O12", "group": "OH", "length_ang": 2.119, "bond_order": 0.58, "charge": -0.88, "hydrogen_bonds_accepted": 1, "angle_from_the_leaving_atom": 88}]}, {"point": "the products' complex", "molecules": "ZrH₉NO₅ + ZrH₅O₅⁻", "free_energy_at_25_C_kJ_per_mol": {"ωB97M-V": -219.8, "PBE0-D3(BJ)": -187.7, "r²SCAN-D4": -210.3, "LC-ωPBE-D3(BJ)": -210.6, "ωB97M-V in C-PCM": -279.9}, "energy_without_thermal_terms_by_ωB97M-V_kJ_per_mol": -293.0, "centre": "Zr6", "centre's_charge": 1.75, "centre's_neighbours": [{"atoms": "Zr6–N5", "group": "NH₃(Zr), which leaves", "length_ang": 6.416, "bond_order": 0, "charge": -0.81, "hydrogen_bonds_accepted": 0}, {"atoms": "Zr6–O7", "group": "OH", "length_ang": 2.046, "bond_order": 0.77, "charge": -0.91, "hydrogen_bonds_accepted": 0}, {"atoms": "Zr6–O8", "group": "OH", "length_ang": 2.12, "bond_order": 0.58, "charge": -0.88, "hydrogen_bonds_accepted": 1}, {"atoms": "Zr6–O9", "group": "OH", "length_ang": 2.07, "bond_order": 0.66, "charge": -0.9, "hydrogen_bonds_accepted": 1}, {"atoms": "Zr6–O10", "group": "OH", "length_ang": 2.068, "bond_order": 0.72, "charge": -0.93, "hydrogen_bonds_accepted": 0}, {"atoms": "Zr6–O12", "group": "OH", "length_ang": 1.996, "bond_order": 0.85, "charge": -0.91, "hydrogen_bonds_accepted": 0}]}], "barrier": {"at_25_C_kJ_per_mol": {"ωB97M-V": 57.8, "PBE0-D3(BJ)": 50.5, "r²SCAN-D4": 49.8, "LC-ωPBE-D3(BJ)": 61.0, "ωB97M-V in C-PCM": 66.2}, "range_over_the_methods_kJ_per_mol": 16.4, "that_range_as_percent_of_ωB97M-V's_barrier": 28, "by_ωB97M-V_it_runs": "from the reactants' complex to saddle 1", "its_parts_by_ωB97M-V_kJ_per_mol": {"energy_in_a_vacuum": 60.5, "the_continuum": -11.5, "zero_point_energy": 4.0, "thermal_enthalpy": -4.5, "minus_T_times_entropy": 9.3}, "the_same_rise_by_the_structures'_B3LYP-D4_kJ_per_mol": 55.9}, "rates": [{"celsius": 25, "barrier_by_ωB97M-V_kJ_per_mol": 57.8, "log10_of_the_rate_per_second_with_1_mol_per_L_of_etchant": {"ωB97M-V": 2.7, "PBE0-D3(BJ)": 4.0, "r²SCAN-D4": 4.1, "LC-ωPBE-D3(BJ)": 2.1, "ωB97M-V in C-PCM": 1.2}}, {"celsius": 80, "barrier_by_ωB97M-V_kJ_per_mol": 59.4, "log10_of_the_rate_per_second_with_1_mol_per_L_of_etchant": {"ωB97M-V": 4.1, "PBE0-D3(BJ)": 5.2, "r²SCAN-D4": 5.3, "LC-ωPBE-D3(BJ)": 3.6, "ωB97M-V in C-PCM": 2.8}}], "net_reaction": {"about": "That bond's reaction with the neutral reagent, between separate molecules in the continuum with no explicit water, each at 1 mol/L but for water, which is pure. The form of [OH][Zr]([OH])([OH])[NH][Zr]([OH])([OH])[OH] that is used has NH₂(Zr)(Zr) and O(Zr) in place of the named form's NH(Zr)(Zr) and OH(Zr), since none was found that is clearly lower by ωB97M-V. The form of [NH2][Zr]([OH])([OH])[OH] that is used has NH₃(Zr) and O(Zr) in place of the named form's NH₂(Zr) and OH(Zr), since none was found that is clearly lower by ωB97M-V. Against eight measured equilibria, ωB97M-V's net reactions are 28 kJ/mol (109%) too favourable for the four in which HF replaces a borate's OH, and 6 (47%) off on average for the rest.", "smiles": "O + [OH][Zr]([OH])([OH])[NH][Zr]([OH])([OH])[OH] >> [NH2][Zr]([OH])([OH])[OH] + [OH][Zr]([OH])([OH])[OH]", "free_energy_at_25_C_kJ_per_mol": {"ωB97M-V": -75.2, "PBE0-D3(BJ)": -70.0, "r²SCAN-D4": -73.9, "LC-ωPBE-D3(BJ)": -73.9, "CCSD(T)": -74.9, "ωB97M-V in C-PCM": -82.9}, "energy_without_thermal_terms_by_ωB97M-V_kJ_per_mol": -47.3}, "starts_in_the_search": 11618, "series": ["M(OH)₃–NHM(OH)₃, in which what changes is the element M", "Zr(OH)₃–NHZr(OH)₃ with each etchant"], "structures_ang": {"the separate cluster": ["O -0.404 -3.566 0.684", "Zr -0.203 -1.838 -0.260", "O 1.083 -1.861 -1.751", "O -1.962 -1.108 -0.717", "N 0.526 -0.231 1.050", "Zr 0.048 1.862 0.284", "O 1.466 2.462 -1.020", "O -1.546 1.562 -0.593", "O -0.195 3.187 1.789", "H 0.190 -4.330 0.630", "H 1.026 -1.439 -2.622", "H 0.091 -0.322 1.978", "H 1.539 -0.306 1.209", "H 1.348 2.499 -1.980", "H -1.959 -0.107 -0.762", "H -1.048 3.538 2.081"], "the reactants' complex": ["O 3.648 0.270 -0.317", "Zr 1.775 0.428 -1.069", "O -0.388 0.439 -1.932", "O 1.134 1.934 0.298", "N 0.687 -0.885 0.468", "Zr -1.358 -0.777 1.533", "O -0.322 -0.153 3.174", "O -1.454 -2.722 2.088", "O -1.266 1.499 0.999", "O -3.282 -0.290 2.061", "O 2.085 1.864 -2.499", "O -1.926 -1.009 -0.507", "O 2.021 -1.226 -2.268", "H 4.285 -0.430 -0.509", "H -0.464 0.214 -2.870", "H 1.318 2.851 0.048", "H 0.680 -1.810 0.024", "H 0.377 0.505 3.278", "H -1.889 -3.440 1.609", "H 1.365 -0.977 1.233", "H -3.754 0.525 1.843", "H -1.834 1.739 0.251", "H 1.449 2.511 -2.831", "H -2.870 -0.896 -0.691", "H -1.055 -0.154 -1.423", "H 1.346 -1.762 -2.704", "H -0.310 1.751 0.714"], "saddle 1": ["O -1.366 1.331 0.205", "Zr -1.753 -0.376 -1.289", "O -3.673 -0.830 -0.750", "O 0.373 0.187 -2.075", "N -0.842 -1.379 0.358", "Zr 2.072 -0.079 1.356", "O 2.145 -1.701 0.145", "O 3.944 0.499 1.840", "O 0.506 1.202 1.956", "O 1.682 -1.119 3.077", "O -2.354 1.232 -2.430", "O 1.995 1.186 -0.342", "O -1.594 -1.891 -2.632", "H -0.628 1.297 0.915", "H -4.416 -0.417 -1.213", "H 1.026 0.606 -1.408", "H -0.881 -2.400 0.384", "H 1.224 -1.903 -0.116", "H 4.332 0.247 2.690", "H -0.800 -1.056 1.326", "H 1.167 -0.879 3.858", "H -0.795 -2.066 -3.147", "H 0.127 1.017 2.828", "H 0.370 0.763 -2.854", "H 1.747 2.113 -0.218", "H -2.231 2.184 -2.321", "H -1.377 2.233 -0.145"], "the products' complex": ["O -1.623 -3.078 -1.414", "Zr -1.389 -1.347 -0.371", "O -1.194 0.412 1.124", "O 0.535 -1.763 0.275", "N -1.893 -2.521 1.705", "Zr 2.218 1.804 -0.653", "O 3.463 2.240 -2.217", "O 0.925 1.833 1.026", "O 0.519 2.316 -1.721", "O 3.489 2.959 0.499", "O -3.380 -0.898 -0.232", "O 2.548 -0.164 -0.630", "O -0.870 -0.104 -1.857", "H -2.478 -3.412 -1.718", "H -0.344 0.991 1.100", "H 0.634 2.611 -2.636", "H -1.249 -3.293 1.896", "H 4.024 3.003 -2.407", "H 1.203 2.102 1.912", "H -1.840 -1.895 2.513", "H 3.247 3.124 1.421", "H -1.946 1.022 1.129", "H -3.986 -0.953 0.517", "H -2.835 -2.920 1.710", "H 1.838 -0.774 -0.297", "H -0.411 0.767 -1.828", "H 0.796 -2.066 1.154"]}, "run_times": ["search by a learned potential (OrbMol-v2) plus a model of solvation (27 atoms): 745 s on 32 vCPUs (AMD EPYC).", "convergence of saddles, with the descents to their ends, by B3LYP-D4 in C-PCM water, in PySCF, 2 runs (27 atoms): 805 to 1,003 s each on 16 vCPUs (AMD EPYC).", "relaxation of the lowest candidates by B3LYP-D4 in C-PCM water, in PySCF, 4 runs (27 atoms): 449 to 709 s each on 16 vCPUs (AMD EPYC).", "search by a learned potential (OrbMol-v2) plus a model of solvation, 9 runs (10 to 27 atoms): 28 to 826 s each on 16 vCPUs (AMD EPYC, Intel Xeon).", "vibrations by B3LYP-D4 in C-PCM water, in PySCF, 3 runs (27 atoms): 563 to 1,041 s each on 32 vCPUs (AMD EPYC).", "def2-TZVPD single points in PySCF, in four functionals in SMD water, and in ωB97M-V also in C-PCM and a vacuum, 6 runs (27 atoms): 665 to 996 s each on 8 vCPUs (AMD EPYC).", "relaxation of the lowest candidates by B3LYP-D4 in C-PCM water, in PySCF, 2 runs (16 atoms): 398 to 1,975 s each on 8 vCPUs (AMD EPYC).", "vibrations by B3LYP-D4 in C-PCM water, in PySCF, 2 runs (16 atoms): 328 to 450 s each on 16 vCPUs (AMD EPYC, Intel Xeon).", "def2-TZVPD single points in PySCF, in four functionals in SMD water, and in ωB97M-V also in C-PCM and a vacuum, 6 runs (3 to 16 atoms): 18 to 587 s each on 4 vCPUs (AMD EPYC).", "relaxation of the lowest candidates by B3LYP-D4 in C-PCM water, in PySCF, 4 runs (3 to 11 atoms): 17 to 136 s each on 4 vCPUs (AMD EPYC).", "vibrations by B3LYP-D4 in C-PCM water, in PySCF, 4 runs (3 to 11 atoms): 7 to 144 s each on 4 vCPUs (AMD EPYC).", "search by a learned potential (OrbMol-v2) plus a model of solvation, 3 runs (3 to 10 atoms): 10 to 228 s each on 4 vCPUs (AMD EPYC)."]}